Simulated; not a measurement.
{"formula": "K2BaThO4", "space_group": "P2/m", "property": "refractive index and optical absorption", "method": {"name": "r²SCAN by independent particles, moved to HSE06's gap, without excitons, local fields, phonons or spin–orbit coupling", "program": "dft", "known_error": "In our tests on 54 crystals with direct gaps over 1.2 eV, it missed the refractive index measured below the gap by 3% on average, while Abbe numbers were about a quarter too high, and absorption near the edge was often only half the measured."}, "notes": ["The remaining notes are on the crystal's structure and ground state.", "The gap in r²SCAN is typically 20 to 30% too narrow, by our tests.", "With spin–orbit coupling a gap in r²SCAN is usually too narrow, so it needn't be nearer the real one than the gap without."], "caution": "Some of these results are doubtful; see the notes after them.", "values": {"refractive_index_at_long_wavelengths": 1.81, "electronic_permittivity": 3.29, "refractive_index_at_589_nm": 1.85, "refractive_index_at_589_nm_by_polarisation": {"at 33° from a": 1.79, "along b": 1.86, "at 12° from c": 1.89}, "birefringence_at_long_wavelengths": 0.096, "birefringence_at_589_nm": 0.105, "abbe_number": 36, "onset_of_direct_absorption_at_1_per_μm_eV": 4.85, "onset_above_band_gap_eV": 0.4, "onset_of_direct_absorption_at_10_per_μm_eV": 5.49, "direct_absorption_at_589_nm_per_μm": 0, "efficiency_of_an_ideal_solar_cell_0.5_μm_thick_by_direct_absorption_percent": 0.0}, "structure": {"cell": {"a": 6.641, "b": 3.757, "c": 6.707, "beta": 110.67}, "sites": [["K", "1a", 0, 0, 0], ["K", "1f", 0, 0.5, 0.5], ["Ba", "1e", 0.5, 0.5, 0], ["Th", "1g", 0.5, 0, 0.5], ["O", "2m", 0.3069, 0, 0.719], ["O", "2n", 0.3031, 0.5, 0.2935]], "relaxed_in": "r²SCAN", "starting_structure": "a calculated one from the Alexandria database"}, "ground_state": {"method": "r²SCAN", "program": "dft", "energy_above_hull_meV_per_atom": 28, "magnetic_order": "none"}, "notes_on_the_results": {"notes": ["Every transition is moved up by 0.87 eV, which makes the least direct gap 4.45 eV, as in HSE06. That is also its band gap.", "The transition across r²SCAN's least direct gap, at Γ, is weak: its Kane energy 2|p|²/m is 0.42 eV, as a mean over polarisations. The first transition at that point whose mean Kane energy is 1 eV or more lies 0.96 eV higher.", "Direct absorption that is under 1 per μm, but can still matter in a thick piece, begins at the least direct gap of 4.45 eV.", "Some polarisation reaches 1 per μm at 4.50 eV, and at 5.21 eV all of them do, a spread of 0.71 eV. The first polarisation lies at 21° from c and the last nearly perpendicular to the bc plane, 76° apart.", "Up to 11 eV, the mean ε₂, smoothed by 0.1 eV, has peaks of 4.0 at 8.1 eV and 3.7 at 9.5 eV.", "Spin–orbit coupling, which is left out, narrows the least direct gap by 0.14 eV, and may move the onsets by as much.", "The onsets share the error of HSE06's gap. In our tests on crystals other than halides to which it gave 4 to 6 eV, HSE06 missed 14 measured band gaps by 0.4 eV on average, nearly always too narrow, and 28 edges of absorption by as much, either way."]}, "run_times": {"this_property": ["HSE06 single point with band energies (8 atoms, 45 k-points, bands at 9 k-points): 11 s on 16 vCPUs (Intel Xeon).", "r²SCAN single point with independent-particle optics (8 atoms, 120 k-points, 60-point k-mesh for the optics, 80 bands, k·p interpolation between the k-points): 54 s on 4 vCPUs (Intel Xeon).", "r²SCAN single point with independent-particle optics (8 atoms, 120 k-points, 1 k-point for the optics, 34 empty bands): 15 s on 4 vCPUs (Intel Xeon).", "Together these used 7.5 vCPU-minutes."]}}